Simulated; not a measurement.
{"formula": "Nb6ZnSn", "space_group": "Cmmm", "property": "Mössbauer parameters", "of": {"nucleus": "119Sn"}, "method": {"name": "r²SCAN", "program": "dft", "known_error": "In our tests its isomer shifts missed 27 measured ones by 0.12 mm/s on average, and its splittings were typically a quarter off, and too large for tin(II)."}, "notes": ["The parameters are for atoms at rest. Velocities are for the γ ray of 23.87 keV. The splitting has the sign of eQVzz, for the excited level's tabulated quadrupole moment Q of −132 mb (Stone, IAEA, INDC(NDS)-0833, 2021).", "The isomer shift is against CaSnO₃ or SnO₂, from the density at the nucleus by a straight line that is fitted to the measured shifts of 27 sites. How well it ranks similar crystals hasn't been tested.", "Spin–orbit coupling is left out, which can move the gradients at and beside Sn. In our tests it moved some heavy elements' by next to nothing, and Bi's in Bi₂Se₃ by over half."], "values": {"sites": {"Sn": {"isomer_shift_mm_per_s": 1.43, "quadrupole_splitting_mm_per_s": 0.34, "Vzz_1e21_V_per_m2": -4.04, "asymmetry": 0.42, "Vzz_axis": "along b"}}}, "structure": {"cell": {"a": 7.167, "b": 8.92, "c": 4.466}, "sites": [["Nb", "4e", 0.25, 0.25, 0], ["Nb", "4h", 0.2338, 0, 0.5], ["Nb", "4j", 0, 0.2527, 0.5], ["Zn", "2a", 0, 0, 0], ["Sn", "2b", 0.5, 0, 0]], "relaxed_in": "r²SCAN", "starting_structure": "a calculated one from the Alexandria database"}, "ground_state": {"method": "r²SCAN", "program": "dft", "energy_above_hull_meV_per_atom": 54, "magnetic_order": "none"}, "notes_on_the_results": {"notes": ["By Löwdin's projections, Sn's valence shell holds 1.19 s and 3.14 p electrons, of which the p orbital along the axis of Vzz holds 1.06 electrons, and the two across it 1.04 each on average. These counts move charge from anions to cations, so they compare only between sites with like neighbours, and to about 0.03 electron. In our tests an imbalance of under 0.2 electron followed the gradient poorly. In a few test crystals an s electron was worth about +3.6 mm/s of shift, and a p electron −0.4."]}, "run_times": {"this_property": ["r²SCAN single point with electric field gradients, 2 runs (8 atoms): 16 s (1,296 k-points) and 37 s (2,744 k-points) on 16 vCPUs.", "r²SCAN single point (8 atoms, 588 k-points): 32 s on 4 vCPUs (AMD EPYC).", "Together these used 16 vCPU-minutes."]}}